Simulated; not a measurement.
{"formula": "La2Pd6AlB", "space_group": "R-3m", "property": "relaxed structure and formation energy", "method": {"name": "r²SCAN", "program": "dft", "known_error": "On alloys and other crystals with few anions or none in our tests, it missed measured formation enthalpies by 0.05 eV per atom and volumes by 1.5% on average. Its competing phases and elements may have used any of our builds. Put on one zero, their energies agreed within 0.13 meV per atom in nine of ten, but about one magnetic run in fifty ended in another state."}, "notes": ["A learned potential took the relaxation's first steps, and DFT finished it. No distortion of lower symmetry was looked for, except any that an order of spins or orbitals brings, so the crystal may be unstable against one.", "The hull is built from a list of measured and predicted phases of these elements, in the same method. Most of those were relaxed by a learned potential and then loosely by DFT, which in a few left the potential's cell as it was.", "In our tests the cohesive energies of 22 transition metals missed by 0.4 eV per atom on average, and a compound carries its elements' errors in proportion.", "The states at the Fermi level are averaged over about 0.1 eV.", "Our list of phases has no other structure of this formula, so none was compared."], "structure": {"cell": {"a": 5.787, "c": 19.126}, "sites": [["La", "6c", 0, 0, 0.2722], ["Pd", "18h", 0.1612, 0.8388, 0.1041], ["Al", "3a", 0, 0, 0], ["B", "3b", 0, 0, 0.5]], "relaxed_in": "r²SCAN", "before_relaxation": {"source": "a calculated one from the Alexandria database", "space_group": "R-3m", "cell": {"a": 5.83, "c": 19.169}, "sites": [["La", "6c", 0, 0, 0.2738], ["Pd", "18h", 0.1613, 0.8387, 0.1039], ["Al", "3a", 0, 0, 0], ["B", "3b", 0, 0, 0.5]]}}, "values": {"formation_energy_eV_per_atom": -0.772, "energy_above_hull_meV_per_atom": 86, "cohesive_energy_eV_per_atom": 5.0, "band_gap_eV": 0.0, "states_at_fermi_level_per_eV_per_atom": 0.35, "unenhanced_sommerfeld_coefficient_mJ_per_K2_per_mol_of_atoms": 0.82, "density_g_per_cm3": 8.57, "volume_Å3_per_atom": 18.49, "magnetic_order": "none", "dimensions_of_bonding": 3, "is_polar": false, "nearest_neighbours_Å": {"Pd–B": 2.1, "Pd–Al": 2.56, "La–Pd": 3.01}, "neighbours": {"La": "12 Pd (6 at 3.01 and 6 at 3.60 Å) and 3 Al at 3.54 Å", "Pd": "1 B at 2.10 Å, 1 Al at 2.56 Å, 6 Pd (2 at 2.80, 2 at 2.95 and 2 at 2.99 Å) and 4 La (2 at 3.01 and 2 at 3.60 Å)", "Al": "6 Pd at 2.56 Å and 6 La at 3.54 Å [distorted icosahedron]", "B": "6 Pd at 2.10 Å [BPd₆ octahedron]"}, "lowest_mixture_of_other_formulas": [{"formula": "La4Pd12Al", "space_group": "Im-3m", "share_of_atoms": 0.496, "formation_energy_eV_per_atom": -0.881, "structure_is_by_analogy": true}, {"formula": "LaPd5Al2", "space_group": "I4/mmm", "share_of_atoms": 0.2, "formation_energy_eV_per_atom": -0.901, "structure_is_by_analogy": true}, {"formula": "La2Pd6Al", "space_group": "R-3m", "share_of_atoms": 0.188, "formation_energy_eV_per_atom": -0.894, "structure_is_by_analogy": true}, {"formula": "LaB6", "space_group": "Pm-3m", "share_of_atoms": 0.117, "formation_energy_eV_per_atom": -0.628, "structure_is_from": "the Materials Project"}], "energy_above_that_mixture_meV_per_atom": 86}, "notes_on_the_results": {"notes": ["The formation energy is relative to double hcp La, fcc Pd (ferromagnetic in r²SCAN, unlike the real metal; the moments lower that metal by about 10 meV per Pd atom), fcc Al and α-rhombohedral B.", "No lower state came from starting with parallel spins."]}, "run_times": {"relaxation_and_ground_state": ["The learned potential PET-MAD, first guess at the structure, which DFT may not use (10 atoms): 13 s on 4 vCPUs (Intel Xeon).", "r²SCAN single point, 5 runs (10 atoms): from 10 s (196 k-points, spin-polarised, light settings) to 23 s (675 k-points) on 4 vCPUs, summing to 79 s.", "r²SCAN relaxation (10 atoms, 200 k-points, 5 steps): 7 s on 16 vCPUs (AMD EPYC).", "r²SCAN single point with band energies (10 atoms, 245 k-points, bands at 154 k-points): 10 s on 16 vCPUs (AMD EPYC).", "Together these used 11 vCPU-minutes."]}}